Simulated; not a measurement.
{"series": "The ions of IrFₙ, in the gas", "what_changes": "the number of F ligands, n", "about": "These values are gathered from the members' own records, and the series may have further members that aren't given here. A pair of members is compared in the methods that have both. The methods disagree on it if two put it in opposite orders, each by more than any stated margin, and it's otherwise too close to tell if one is within that margin. Signs are counted likewise. A percentage is null where the mean size is within the margin. Agreement between methods doesn't show that they're right.", "quantities": [{"quantity": "the vertical ionisation energy, in eV", "methods_and_checks": ["Single points in PySCF, in a triple-zeta basis with diffuse functions (quadruple zeta for CCSD(T)), on ωB97X-D3(BJ) structures, with a shared spin–orbit shift and, unless the value is vertical, zero-point energy. A member may never have been made. The check that follows covers only the members that are marked as within it. On 24 measured vertical ionisation energies of transition metals' compounds (d⁰ and d¹⁰ halides and oxides, metallocenes and two carbonyls), ωB97M-V is off by a mean of 0.22 eV (2.3%), which passes the limit of 5% that was set beforehand, as do its trends."], "members": [{"member": "IrF", "note": "The spin–orbit shift, which is only rough for a transition metal's ions, is 0.11 eV for this value.", "ωB97M-V": 9.39, "PBE0-D3(BJ)": 9.39, "r²SCAN-D4": 9.54, "B2GP-PLYP-D3(BJ)": 9.47, "CCSD(T)": 9.4}, {"member": "IrF2", "ωB97M-V": 10.76, "PBE0-D3(BJ)": 10.53, "r²SCAN-D4": 10.16, "B2GP-PLYP-D3(BJ)": 10.62, "CCSD(T)": 10.57}, {"member": "IrF3", "note": "In B2GP-PLYP-D3(BJ), IrF3⁺ at the neutral's structure slid away from the electronic state that it started in.", "ωB97M-V": 11.21, "PBE0-D3(BJ)": 11.05, "r²SCAN-D4": 10.76, "B2GP-PLYP-D3(BJ)": 11.14, "CCSD(T)": 11.19}, {"member": "IrF4", "ωB97M-V": 12.65, "PBE0-D3(BJ)": 12.33, "r²SCAN-D4": 12.05, "B2GP-PLYP-D3(BJ)": 12.35, "CCSD(T)": 12.54}, {"member": "IrF5", "note": "CCSD(T) is unsure, since its triples move it by 0.66 eV for this value. The spin–orbit shift, which is only rough for a transition metal's ions, is 0.31 eV for this value.", "ωB97M-V": 12.57, "PBE0-D3(BJ)": 12.22, "r²SCAN-D4": 11.63, "B2GP-PLYP-D3(BJ)": 12.15, "CCSD(T)": 12.36}, {"member": "IrF6", "note": "ωB97M-V lies 0.38 eV outside the other functionals' range for this value, so the main value is unsure. In smaller compounds of transition metals where it did so, CCSD(T) usually lay towards the others.", "ωB97M-V": 13.71, "PBE0-D3(BJ)": 13.34, "r²SCAN-D4": 12.59, "B2GP-PLYP-D3(BJ)": 12.78}], "agreement": {"margin": 0.05, "all methods": {"on_each_member's_sign": {"agree": 6, "disagree": 0}, "on_each_pair's_order": {"agree": 15, "disagree": 0}}, "PBE0-D3(BJ) against ωB97M-V": {"on_each_member's_sign": {"agree": 6, "disagree": 0}, "on_each_pair's_order": {"agree": 15, "disagree": 0}, "mean_difference": -0.238, "mean_absolute_difference_as_percent_of_the_mean_size": 2.0, "mean_absolute_difference_in_changes_between_members_as_percent_of_their_mean_size": 8.8}, "r²SCAN-D4 against ωB97M-V": {"on_each_member's_sign": {"agree": 6, "disagree": 0}, "on_each_pair's_order": {"agree": 15, "disagree": 0}, "mean_difference": -0.593, "mean_absolute_difference_as_percent_of_the_mean_size": 5.5, "mean_absolute_difference_in_changes_between_members_as_percent_of_their_mean_size": 27.3}, "B2GP-PLYP-D3(BJ) against ωB97M-V": {"on_each_member's_sign": {"agree": 6, "disagree": 0}, "on_each_pair's_order": {"agree": 15, "disagree": 0}, "mean_difference": -0.297, "mean_absolute_difference_as_percent_of_the_mean_size": 2.8, "mean_absolute_difference_in_changes_between_members_as_percent_of_their_mean_size": 21.9}, "CCSD(T) against ωB97M-V": {"on_each_member's_sign": {"agree": 5, "disagree": 0}, "on_each_pair's_order": {"agree": 10, "disagree": 0}, "mean_difference": -0.104, "mean_absolute_difference_as_percent_of_the_mean_size": 1.0, "mean_absolute_difference_in_changes_between_members_as_percent_of_their_mean_size": 7.3}}}, {"quantity": "the adiabatic ionisation energy, in eV", "methods_and_checks": ["Single points in PySCF, in a triple-zeta basis with diffuse functions (quadruple zeta for CCSD(T)), on ωB97X-D3(BJ) structures, with a shared spin–orbit shift and, unless the value is vertical, zero-point energy. A member may never have been made. Each ion has the lowest form that any start reached. Other isomers weren't searched for, and may lie lower. The check that follows covers only the members that are marked as within it. On 23 measured adiabatic ionisation energies of transition metals' compounds (small oxides, carbonyls, Cp compounds and three monofluorides), ωB97M-V is off by a mean of 0.22 eV (2.9%), which passes the limit of 5% that was set beforehand, as do its trends."], "members": [{"member": "IrF", "note": "The spin–orbit shift, which is only rough for a transition metal's ions, is 0.12 eV for this value.", "ωB97M-V": 9.34, "PBE0-D3(BJ)": 9.34, "r²SCAN-D4": 9.49, "B2GP-PLYP-D3(BJ)": 9.43, "CCSD(T)": 9.38}, {"member": "IrF2", "ωB97M-V": 10.7, "PBE0-D3(BJ)": 10.46, "r²SCAN-D4": 10.11, "B2GP-PLYP-D3(BJ)": 10.56, "CCSD(T)": 10.53}, {"member": "IrF3", "note": "The methods disagree on the spin of IrF3⁺: the quartet is lower in PBE0-D3(BJ) and r²SCAN-D4, by up to 0.18 eV. The relaxed IrF3⁺ is taken as the doublet in every method.", "ωB97M-V": 10.84, "PBE0-D3(BJ)": 10.74, "r²SCAN-D4": 10.63, "B2GP-PLYP-D3(BJ)": 10.74, "CCSD(T)": 10.83}, {"member": "IrF4", "note": "CCSD(T) is unsure, since its triples move it by 0.69 eV for this value. The quintet of IrF4⁺ lies too close to its triplet to be sure of its spin. Its own record has more doubts.", "ωB97M-V": 12.26, "PBE0-D3(BJ)": 12.02, "r²SCAN-D4": 11.61, "B2GP-PLYP-D3(BJ)": 11.9, "CCSD(T)": 12.15}, {"member": "IrF5", "note": "The spin–orbit shift, which is only rough for a transition metal's ions, is 0.30 eV for this value.", "ωB97M-V": 12.27, "PBE0-D3(BJ)": 11.93, "r²SCAN-D4": 11.48, "B2GP-PLYP-D3(BJ)": 11.95, "CCSD(T)": 12.18}, {"member": "IrF6", "note": "ωB97M-V lies 0.34 eV outside the other functionals' range for this value, so the main value is unsure. In smaller compounds of transition metals where it did so, CCSD(T) usually lay towards the others.", "ωB97M-V": 13.52, "PBE0-D3(BJ)": 13.18, "r²SCAN-D4": 12.61, "B2GP-PLYP-D3(BJ)": 12.84}], "agreement": {"margin": 0.05, "all methods": {"on_each_member's_sign": {"agree": 6, "disagree": 0}, "on_each_pair's_order": {"agree": 14, "disagree": 0, "too_close_to_tell": 1}}, "PBE0-D3(BJ) against ωB97M-V": {"on_each_member's_sign": {"agree": 6, "disagree": 0}, "on_each_pair's_order": {"agree": 14, "disagree": 0, "too_close_to_tell": 1}, "mean_difference": -0.21, "mean_absolute_difference_as_percent_of_the_mean_size": 1.8, "mean_absolute_difference_in_changes_between_members_as_percent_of_their_mean_size": 9.0}, "r²SCAN-D4 against ωB97M-V": {"on_each_member's_sign": {"agree": 6, "disagree": 0}, "on_each_pair's_order": {"agree": 14, "disagree": 0, "too_close_to_tell": 1}, "mean_difference": -0.5, "mean_absolute_difference_as_percent_of_the_mean_size": 4.8, "mean_absolute_difference_in_changes_between_members_as_percent_of_their_mean_size": 26.3}, "B2GP-PLYP-D3(BJ) against ωB97M-V": {"on_each_member's_sign": {"agree": 6, "disagree": 0}, "on_each_pair's_order": {"agree": 14, "disagree": 0, "too_close_to_tell": 1}, "mean_difference": -0.252, "mean_absolute_difference_as_percent_of_the_mean_size": 2.5, "mean_absolute_difference_in_changes_between_members_as_percent_of_their_mean_size": 17.8}, "CCSD(T) against ωB97M-V": {"on_each_member's_sign": {"agree": 5, "disagree": 0}, "on_each_pair's_order": {"agree": 9, "disagree": 0, "too_close_to_tell": 1}, "mean_difference": -0.068, "mean_absolute_difference_as_percent_of_the_mean_size": 0.8, "mean_absolute_difference_in_changes_between_members_as_percent_of_their_mean_size": 7.0}}}, {"quantity": "the adiabatic electron affinity, in eV", "methods_and_checks": ["Single points in PySCF, in a triple-zeta basis with diffuse functions (quadruple zeta for CCSD(T)), on ωB97X-D3(BJ) structures, with a shared spin–orbit shift and, unless the value is vertical, zero-point energy. A member may never have been made. Each ion has the lowest form that any start reached. Other isomers weren't searched for, and may lie lower. The check that follows covers only the members that are marked as within it. On 36 measured adiabatic electron affinities of transition metals' compounds (mostly oxides and carbonyls, with only two halides), ωB97M-V is off by a mean of 0.20 eV (9.8%), which passes the limit of 12% that was set beforehand, as do its trends."], "members": [{"member": "IrF", "note": "The spin–orbit shift, which is only rough for a transition metal's ions, is 0.40 eV for this value.", "ωB97M-V": 1.61, "PBE0-D3(BJ)": 1.73, "r²SCAN-D4": 1.78, "B2GP-PLYP-D3(BJ)": 1.75, "CCSD(T)": 1.91}, {"member": "IrF2", "note": "In r²SCAN-D4 the adiabatic affinity is above the vertical detachment energy, by up to 0.21 eV in electronic energy, which a method's own lowest structures and states couldn't give. These are single points on ωB97X-D3(BJ)'s, so at least one of the two values is poor there.", "ωB97M-V": 2.5, "PBE0-D3(BJ)": 2.55, "r²SCAN-D4": 2.8, "B2GP-PLYP-D3(BJ)": 2.72, "CCSD(T)": 2.78}, {"member": "IrF3", "note": "The doublet of IrF3⁻ lies too close to its quartet to be sure of its spin.", "ωB97M-V": 2.95, "PBE0-D3(BJ)": 2.83, "r²SCAN-D4": 2.77, "B2GP-PLYP-D3(BJ)": 2.95, "CCSD(T)": 3.01}, {"member": "IrF4", "ωB97M-V": 4.32, "PBE0-D3(BJ)": 4.08, "r²SCAN-D4": 3.83, "B2GP-PLYP-D3(BJ)": 4.22, "CCSD(T)": 4.31}, {"member": "IrF5", "ωB97M-V": 5.08, "PBE0-D3(BJ)": 4.74, "r²SCAN-D4": 4.4, "B2GP-PLYP-D3(BJ)": 4.9, "CCSD(T)": 5.05}, {"member": "IrF6", "note": "The spin–orbit shift, which is only rough for a transition metal's ions, is 0.35 eV for this value.", "ωB97M-V": 6.02, "PBE0-D3(BJ)": 5.61, "r²SCAN-D4": 5.15, "B2GP-PLYP-D3(BJ)": 5.73}], "agreement": {"margin": 0.05, "all methods": {"on_each_member's_sign": {"agree": 6, "disagree": 0}, "on_each_pair's_order": {"agree": 14, "disagree": 0, "too_close_to_tell": 1}}, "PBE0-D3(BJ) against ωB97M-V": {"on_each_member's_sign": {"agree": 6, "disagree": 0}, "on_each_pair's_order": {"agree": 15, "disagree": 0}, "mean_difference": -0.157, "mean_absolute_difference_as_percent_of_the_mean_size": 5.7, "mean_absolute_difference_in_changes_between_members_as_percent_of_their_mean_size": 12.6}, "r²SCAN-D4 against ωB97M-V": {"on_each_member's_sign": {"agree": 6, "disagree": 0}, "on_each_pair's_order": {"agree": 14, "disagree": 0, "too_close_to_tell": 1}, "mean_difference": -0.292, "mean_absolute_difference_as_percent_of_the_mean_size": 12.0, "mean_absolute_difference_in_changes_between_members_as_percent_of_their_mean_size": 28.0}, "B2GP-PLYP-D3(BJ) against ωB97M-V": {"on_each_member's_sign": {"agree": 6, "disagree": 0}, "on_each_pair's_order": {"agree": 15, "disagree": 0}, "mean_difference": -0.035, "mean_absolute_difference_as_percent_of_the_mean_size": 4.1, "mean_absolute_difference_in_changes_between_members_as_percent_of_their_mean_size": 11.6}, "CCSD(T) against ωB97M-V": {"on_each_member's_sign": {"agree": 5, "disagree": 0}, "on_each_pair's_order": {"agree": 10, "disagree": 0}, "mean_difference": 0.12, "mean_absolute_difference_as_percent_of_the_mean_size": 4.1, "mean_absolute_difference_in_changes_between_members_as_percent_of_their_mean_size": 10.8}}}, {"quantity": "the peak of the total cross section for ionisation by electrons, in Å²", "methods_and_checks": ["The binary-encounter-Bethe (BEB) model, on PySCF's Hartree–Fock orbitals with its threshold moved to DFT's ionisation energy, or on G₀W₀'s levels from ωB97X-D3(BJ). Both have core potentials beyond Ne. On 1 measured peak cross section of a transition metal's compound, BEB on Hartree–Fock's levels is off by 0.30 Å² (2.0%), but that is too few to judge."], "members": [{"member": "IrF", "BEB on Hartree–Fock's levels": 6.44, "BEB on G₀W₀'s levels": 8.24}, {"member": "IrF2", "BEB on Hartree–Fock's levels": 6.85, "BEB on G₀W₀'s levels": 8.43}, {"member": "IrF3", "BEB on Hartree–Fock's levels": 7.19, "BEB on G₀W₀'s levels": 9.1}, {"member": "IrF4", "BEB on Hartree–Fock's levels": 7.47, "BEB on G₀W₀'s levels": 9.57}, {"member": "IrF5", "BEB on Hartree–Fock's levels": 8.3, "BEB on G₀W₀'s levels": 10.8}, {"member": "IrF6", "BEB on Hartree–Fock's levels": 9.4, "BEB on G₀W₀'s levels": 11.6}], "agreement": {"BEB on G₀W₀'s levels against BEB on Hartree–Fock's levels": {"on_each_member's_sign": {"agree": 6, "disagree": 0}, "on_each_pair's_order": {"agree": 15, "disagree": 0}, "mean_difference": 2.02, "mean_absolute_difference_as_percent_of_the_mean_size": 26.5, "mean_absolute_difference_in_changes_between_members_as_percent_of_their_mean_size": 30.8}}}, {"quantity": "the mean static electronic polarisability, in Å³", "methods_and_checks": ["ωB97M-V without its VV10 term, in PySCF, with all electrons in x2c-TZVPPall and diffuse functions. The polarisability is the electronic part alone, from the dipole in small static fields. The check that follows covers only the members that are marked as within it. On 16 measured polarisabilities (of hydrides, halides, three metallocenes and OsO4), ωB97M-V is off by a mean of 0.31 Å³ (3.6%), which passes the limit of 6% that was set beforehand, as do its trends."], "members": [{"member": "IrF", "ωB97M-V": 6.17}, {"member": "IrF2", "ωB97M-V": 4.98}, {"member": "IrF3", "ωB97M-V": 5.58}, {"member": "IrF4", "ωB97M-V": 6.23}, {"member": "IrF5", "ωB97M-V": 6.96}, {"member": "IrF6", "ωB97M-V": 7.94}]}]}